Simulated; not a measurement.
{"formula": "C8H12ClNO2", "space_group": "Cc", "property": "band gap", "method": {"name": "HSE06, without phonons or spin–orbit coupling, but for the values that name the coupling", "program": "dft", "known_error": "In our tests on crystals of molecules or rare-gas atoms, HSE06's gap was 2 to 4.6 eV narrower than our G₀W₀'s and 3.8 narrower than one measured band gap, though 0.3 above one edge of absorption."}, "notes": ["Coordinates of k are in the reciprocal axes of the conventional cell."], "values": {"band_gap_eV": 4.12, "gap_type": "direct", "valence_top_at": "zone-boundary point k = (0.5, 0.5, 0)", "conduction_bottom_at": "zone-boundary point k = (0.5, 0.5, 0)", "least_direct_gap_eV": 4.12, "band_gap_with_spin_orbit_eV": 4.12}, "structure": {"cell": {"a": 7.502, "b": 17.66, "c": 6.873, "beta": 92.97}, "sites": [["C", "4a", 0, 0.0106, 0], ["C", "4a", 0.0171, 0.0674, 0.5111], ["C", "4a", 0.1475, 0.0551, 0.0512], ["C", "4a", 0.1765, 0.102, 0.5727], ["C", "4a", 0.3091, 0.0218, 0.1151], ["C", "4a", 0.3223, 0.0571, 0.6253], ["C", "4a", 0.4527, 0.1528, 0.159], ["C", "4a", 0.4658, 0.0685, 0.1771], ["H", "4a", 0.0799, 0.3207, 0.7012], ["H", "4a", 0.1341, 0.1161, 0.0441], ["H", "4a", 0.1547, 0.3065, 0.2798], ["H", "4a", 0.187, 0.1632, 0.5814], ["H", "4a", 0.2624, 0.415, 0.8865], ["H", "4a", 0.3265, 0.3181, 0.413], ["H", "4a", 0.3156, 0.3642, 0.097], ["H", "4a", 0.3493, 0.1743, 0.2511], ["H", "4a", 0.3738, 0.4638, 0.4521], ["H", "4a", 0.3975, 0.3397, 0.8762], ["H", "4a", 0.4476, 0.0827, 0.6763], ["H", "4a", 0.4133, 0.1691, 0.0093], ["O", "4a", 0.1022, 0.4625, 0.7452], ["O", "4a", 0.2514, 0.3427, 0.3107], ["N", "4a", 0.3633, 0.3853, 0.9642], ["Cl", "4a", 0.453, 0.2626, 0.6617]], "relaxed_in": "r²SCAN+rVV10", "starting_structure": "a measured one from the Crystallography Open Database"}, "ground_state": {"method": "r²SCAN+rVV10", "program": "dft", "energy_above_hull_meV_per_atom": 142, "band_gap_eV": 3.34, "magnetic_order": "none"}, "notes_on_the_results": {"notes": ["Spin–orbit coupling doesn't change the gap in r²SCAN on this structure, and so is taken not to change HSE06's.", "The remaining notes are on the crystal's structure and ground state.", "Its volume ends 7% smaller than in the measured structure from which it began. The calculation leaves out thermal and zero-point expansion."]}, "run_times": {"this_property": ["HSE06 single point with band energies (48 atoms, 20 k-points, bands at 4 k-points): 55 s on 16 vCPUs (Intel Xeon).", "r²SCAN single point, 2 runs (48 atoms): 6 s (24 k-points) and 38 s (90 k-points) on 16 vCPUs.", "r²SCAN single point with band energies, 3 runs (48 atoms, 24 k-points): from 18 s (bands at 34 k-points) to 44 s (bands at 68 k-points) on 16 vCPUs, summing to 85 s.", "r²SCAN+SOC single point with band energies (48 atoms, 24 k-points, with a search for the band edges over many further k-points): 2.7 min on 16 vCPUs (Intel Xeon).", "Together these used 92 vCPU-minutes.", "Of these, the runs added for a study of the band edges with spin–orbit coupling (methods run: r²SCAN, r²SCAN+SOC) used 78 vCPU-minutes.", "A calculation may also rest on runs that weren't added for it."]}}